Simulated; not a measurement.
{"molecule": "RuF2(CO)", "what": "The cross section and rate for the ionisation of carbonyldifluororuthenium by electrons, with its polarisability, in the gas", "formula": "CF2ORu", "ligands": {"CO": "carbonyl"}, "about": "Each species is calculated as one molecule in vacuum, in its lowest form found. Molecules are chosen to fill series, and some have never been made.", "series": ["The ions of Ru(CO)X2, in the gas", "The ions of RuFₙ(CO), in the gas", "The ions of RuF2(CO)ₙ, in the gas"], "method": {"structure": "The lowest form found of the neutral, a triplet, from starts that the learned potential OrbMol-v2 proposed. It was relaxed in ωB97X-D3(BJ), in PySCF.", "cross_section": "The binary-encounter-Bethe (BEB) model of Kim and Rudd (Phys. Rev. A 50, 3954), a formula with no fitted constant, on the binding and kinetic energies of Hartree–Fock orbitals from PySCF 2.15.1. Those are in def2-TZVP. The level with the largest share (99%) of the orbital that ωB97X-D3(BJ)'s ion lacks is moved to ωB97M-V's vertical ionisation energy, as is any that lies above that, and the others keep Hartree–Fock's energies, which are often too deep. The rates depend strongly on those levels, so they're rougher than the peak. It's the total over all the ions that a collision gives, but leaves out excitation followed by autoionisation. Orbitals of like energies are listed together. Atoms beyond Ne have that basis uncontracted, and SBKJC core potentials, after Huo and Kim (Chem. Phys. Lett. 319, 576). Ionisation from those cores is left out.", "on_G₀W₀'s_levels": "The same sum, on ωB97X-D3(BJ)'s orbitals in that basis, with their binding energies from PySCF's G₀W₀ (density-fitted, by analytic continuation), and with no level moved. Each estimates a band of the photoelectron spectrum, without spin–orbit coupling, though beyond about 20 eV a real band often breaks up into satellites. Levels that DFT puts deeper than 40 eV only keep DFT's energies, and are marked so. A level's make-up is Löwdin's, in the free atoms' orbitals. Each spin has levels of its own, which only roughly stand for the ion's multiplets.", "dipole_and_polarisability": "ωB97M-V without its VV10 term, in PySCF, with all electrons in x2c-TZVPPall and diffuse functions. The polarisability is the electronic part alone, from the dipole in small static fields."}, "checks_against_measurements": ["On 1 measured peak cross section of a transition metal's compound, BEB on Hartree–Fock's levels is off by 0.30 Å² (2.0%), but that is too few to judge. BEB on G₀W₀'s levels is off by 9.7%.", "The rates, and the cross sections away from the peak, aren't checked.", "On 23 measured first photoelectron bands of transition metals' compounds (mostly closed shells), G₀W₀ is off by a mean of 0.25 eV (2.6%) and at most 0.7 eV, which passes the limit of 5% that was set beforehand. Their deeper levels aren't checked.", "On 16 measured polarisabilities (of hydrides, halides, three metallocenes and OsO4), ωB97M-V is off by a mean of 0.31 Å³ (3.6%), which passes the limit of 6% that was set beforehand, as do its trends. It had no case like this one, so this counts as unchecked."], "vertical_ionisation_energy_eV": {"ωB97M-V": 9.93, "PBE0-D3(BJ)": 9.86, "r²SCAN-D4": 9.65, "B2GP-PLYP-D3(BJ)": 9.9, "CCSD(T)": 9.91}, "Hartree–Fock_orbitals_[binding_eV,kinetic_eV,electrons]": [[11.4, 79.8, 1, "moved to the ionisation energy"], [12.7, 85.8, 1], [13.0, 66.8, 1], [13.5, 89.7, 1], [13.6, 64.2, 1], [14.3, 69.1, 1], [15.4, 82.0, 3], [15.9, 79.4, 3], [16.2, 81.1, 1], [16.9, 73.7, 1], [17.3, 70.5, 1], [17.5, 77.7, 1], [18.0, 73.6, 2], [18.8, 53.0, 4], [19.5, 56.2, 2], [23.1, 68.9, 2], [40.4, 105.8, 4], [42.2, 77.9, 2], [59.9, 60.6, 2], [61.8, 59.4, 1], [64.5, 60.0, 2], [65.8, 59.9, 1], [88.4, 37.4, 1], [92.0, 37.2, 1], [311.0, 436.1, 2], [563.3, 794.5, 2], [713.3, 1013.4, 4]], "BEB_cross_section_Å²": {"10 eV": 0.00236, "12 eV": 0.0752, "15 eV": 0.335, "20 eV": 1.53, "30 eV": 4.24, "50 eV": 7.02, "70 eV": 8.14, "100 eV": 8.63, "200 eV": 7.8, "500 eV": 5.09, "1000 eV": 3.23}, "its_peak": {"eV": 108, "Å²": 8.64}, "BEB_rate_coefficient_for_Maxwellian_electrons_m³_per_s": {"kT = 2 eV": {"value": 6.1e-17, "with_the_methods'_highest_and_lowest_ionisation_energies": [6.1e-17, 6.8e-17]}, "kT = 3 eV": {"value": 6.6e-16, "with_the_methods'_highest_and_lowest_ionisation_energies": [6.6e-16, 6.9e-16]}, "kT = 5 eV": {"value": 5.9e-15, "with_the_methods'_highest_and_lowest_ionisation_energies": [5.9e-15, 6e-15]}, "kT = 10 eV": {"value": 4.1e-14, "with_the_methods'_highest_and_lowest_ionisation_energies": [4.1e-14, 4.1e-14]}}, "on_G₀W₀'s_levels": {"G₀W₀_levels_[binding_eV,kinetic_eV,electrons,make-up]": [[9.8, 81.4, 1, "55% Ru 4d, 32% F 2p"], [10.5, 85.0, 1, "52% Ru 4d, 39% F 2p"], [10.9, 89.7, 1, "56% Ru 4d, 43% F 2p"], [11.1, 66.5, 1, "82% Ru 4d"], [11.5, 62.8, 1, "68% Ru 4d"], [12.0, 68.2, 1, "84% Ru 4d"], [13.3, 79.8, 1, "95% F 2p"], [13.8, 83.6, 4, "96% F 2p"], [14.0, 78.5, 2, "90% F 2p"], [14.7, 73.7, 1, "65% F 2p, 25% Ru 4d"], [15.1, 72.1, 2, "57% F 2p, 36% Ru 4d"], [15.5, 77.6, 1, "76% F 2p"], [15.9, 77.9, 1, "69% F 2p, 24% Ru 4d"], [17.0, 52.7, 4, "58% O 2p, 31% C 2p"], [17.1, 60.4, 2, "32% O 2p, 22% Ru 4d"], [20.0, 67.3, 2, "40% O 2p, 26% C 2s"], [34.7, 107.3, 4, "94% F 2s"], [35.8, 79.0, 2, "57% O 2s"], [54.6, 60.4, 3, "99% Ru 4p", "DFT's"], [56.3, 60.3, 3, "99% Ru 4p", "DFT's"], [78.2, 37.5, 1, "97% Ru 4s", "DFT's"], [79.7, 37.5, 1, "97% Ru 4s", "DFT's"], [284.0, 435.3, 2, "99% C 1s", "DFT's"], [526.0, 793.7, 2, "100% O 1s", "DFT's"], [672.4, 1012.9, 4, "100% F 1s", "DFT's"]], "BEB_cross_section_Å²": {"10 eV": 0.00796, "12 eV": 0.197, "15 eV": 0.896, "20 eV": 2.85, "30 eV": 6.08, "50 eV": 9.18, "70 eV": 10.3, "100 eV": 10.7, "200 eV": 9.43, "500 eV": 6.04, "1000 eV": 3.8}, "its_peak": {"eV": 98, "Å²": 10.7}, "BEB_rate_coefficient_for_Maxwellian_electrons_m³_per_s": {"kT = 2 eV": 1.4e-16, "kT = 3 eV": 1.4e-15, "kT = 5 eV": 1e-14, "kT = 10 eV": 6e-14}, "agreement": "Its first level, at 9.77 eV, is 2% below ωB97M-V's vertical ionisation energy without its spin–orbit shift. Its peak is 24% above that on Hartree–Fock's levels, and its rate at kT = 3 eV is 105% above theirs."}, "in_ωB97M-V": {"dipole_moment_D": 0.2, "mean_polarisability_Å³": 7.13}, "atoms_in_ωB97X-D3(BJ)_Å": "Ru 0.000 0.000 0.000; F 0.271 1.121 -1.509; F -0.759 -0.949 1.460; C 1.707 -0.604 0.170; O 2.774 -0.984 0.277", "run_times": ["ωB97X-D3(BJ) relaxations of a neutral species, with its vibrations, and its single points in four functionals and with spin–orbit coupling, and its ions at that structure, its Hartree–Fock orbitals and its dipole in small fields, in PySCF (5 atoms): 1,171 s on 4 vCPUs (AMD EPYC).", "ωB97X-D3(BJ) single points of a neutral and its cation, with the neutral's Hartree–Fock orbitals and G0W0 levels, in PySCF (5 atoms): 69 s on 4 vCPUs (Intel Xeon)."]}